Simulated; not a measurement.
{"formula": "Mg5Pd2", "space_group": "Ibam", "property": "relaxed structure and formation energy", "method": {"name": "r²SCAN", "program": "dft", "known_error": "On alloys and other crystals with few anions or none in our tests, it missed measured formation enthalpies by 0.05 eV per atom and volumes by 1.5% on average. Its competing phases and elements may have used any of our builds. Put on one zero, their energies agreed within 0.13 meV per atom in nine of ten, but about one magnetic run in fifty ended in another state."}, "notes": ["A learned potential took the relaxation's first steps, and DFT finished it. No distortion of lower symmetry was looked for, except any that an order of spins or orbitals brings, so the crystal may be unstable against one.", "The hull is built from a list of measured and predicted phases of these elements, in the same method. Most of those were relaxed by a learned potential and then loosely by DFT, which in a few left the potential's cell as it was.", "In our tests the cohesive energies of 22 transition metals missed by 0.4 eV per atom on average, and a compound carries its elements' errors in proportion.", "The states at the Fermi level are averaged over about 0.1 eV.", "A label such as Mg1 counts that element's sites, in the structure's order.", "The formation energy is relative to hcp Mg and fcc Pd (ferromagnetic in r²SCAN, unlike the real metal; the moments lower that metal by about 10 meV per Pd atom)."], "caution": "Some of these results are doubtful; see the notes after them.", "values": {"formation_energy_eV_per_atom": -0.438, "energy_above_hull_meV_per_atom": 30, "cohesive_energy_eV_per_atom": 2.83, "band_gap_eV": 0.0, "states_at_fermi_level_per_eV_per_atom": 0.34, "unenhanced_sommerfeld_coefficient_mJ_per_K2_per_mol_of_atoms": 0.79, "density_g_per_cm3": 4.27, "volume_Å3_per_atom": 18.56, "magnetic_order": "none", "dimensions_of_bonding": 3, "is_polar": false, "nearest_neighbours_Å": {"Mg–Pd": 2.69}, "neighbours": {"Mg1": "4 Pd at 2.82 Å and 8 Mg (2 at 2.90, 4 at 2.98 and 2 at 3.05 Å) [distorted cuboctahedron]", "Mg2": "4 Pd (2 at 2.72 and 2 at 2.88 Å) and 9 Mg at 2.90 to 3.43 Å", "Mg3": "4 Pd (1 at 2.69, 1 at 2.77 and 2 at 3.00 Å) and 7 Mg at 2.98 to 3.38 Å", "Pd": "10 Mg at 2.69 to 3.00 Å"}, "lowest_mixture_of_other_formulas": [{"formula": "Mg2Pd", "space_group": "Fd-3m", "share_of_atoms": 0.607, "formation_energy_eV_per_atom": -0.528, "structure_is_from": "the Materials Project"}, {"formula": "Mg26Pd7", "space_group": "Fm-3", "share_of_atoms": 0.393, "formation_energy_eV_per_atom": -0.366, "structure_is_by_analogy": true}], "energy_above_that_mixture_meV_per_atom": 27}, "measured": ["Measured on Mg5Pd2 (Mg5Pd2 intermetallic, P63/mmc): formation enthalpy -328 kJ/mol, or -0.485 eV/atom (298 K, solution calorimetry in liquid Al).", "Measured on Mg5Pd2 (Mg5Pd2 intermetallic, P63/mmc): formation enthalpy -328 kJ/mol (298 K, solution calorimetry in liquid Al).", "Measured on Mg5Pd2 (P63/mmc): volume 18.86 Å³/atom (diffraction).", "Measured on Mg5Pd2 (P63/mmc): volume 18.99 Å³/atom (diffraction)."], "structure": {"cell": {"a": 6.8, "b": 13.176, "c": 5.8}, "sites": [["Mg", "4a", 0, 0, 0.25], ["Mg", "8g", 0, 0.2317, 0.25], ["Mg", "8j", 0.1539, 0.4165, 0], ["Pd", "8j", 0.2346, 0.6228, 0]], "relaxed_in": "r²SCAN", "before_relaxation": {"source": "a calculated one from the Alexandria database", "space_group": "Ibam", "cell": {"a": 6.881, "b": 13.23, "c": 5.824}, "sites": [["Mg", "4a", 0, 0, 0.25], ["Mg", "8g", 0, 0.2318, 0.25], ["Mg", "8j", 0.1535, 0.4168, 0], ["Pd", "8j", 0.2341, 0.6227, 0]]}}, "notes_on_the_results": {"notes": ["The crystal lies 30 meV per atom above another structure of this formula, a measured one (COD 1535344) in space group P6_3/mmc. That structure has a formation energy of −0.468 eV per atom and 18.8 Å³ per atom, and is listed with 28 atoms in its primitive cell. On its own mesh of k-points, that structure's gap is zero in r²SCAN.", "No moments survive from a start with parallel spins."]}, "run_times": {"relaxation_and_ground_state": ["The learned potential PET-MAD, first guess at the structure, which DFT may not use (14 atoms): 18 s on 4 vCPUs (Intel Xeon).", "r²SCAN single point, 2 runs (14 atoms): 16 s (32 k-points, spin-polarised) and 16 s (135 k-points, light settings) on 4 vCPUs (Intel Xeon).", "r²SCAN single point, 2 runs (14 atoms): 9 s (135 k-points, spin-polarised, light settings) and 14 s (360 k-points) on 16 vCPUs (Intel Xeon).", "r²SCAN relaxation, 2 runs (14 atoms): 15 s (147 k-points, 6 steps) and 23 s (360 k-points, 5 steps) on 16 vCPUs (Intel Xeon).", "r²SCAN single point with band energies (14 atoms, 200 k-points, bands at 169 k-points): 9 s on 16 vCPUs (AMD EPYC).", "Together these used 22 vCPU-minutes."]}}